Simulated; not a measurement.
{"formula": "Y2SnAt2", "space_group": "R-3m", "property": "relaxed structure and formation energy", "method": {"name": "r²SCAN+rVV10", "program": "our DFT code", "known_error": "On layered crystals in our tests, it missed measured formation enthalpies by 0.08 eV per atom and volumes by 1.9% on average."}, "notes": ["A learned potential took the relaxation's first steps, and DFT finished it. No distortion of lower symmetry was looked for, except any that an order of spins or orbitals brings, so the crystal may be unstable against one.", "The values with spin–orbit coupling rest on a further run, with no atom moved. All the others leave it out. In our tests on six compounds, our DFT code and VASP differed by 0.01 eV per atom on average in the coupling's effect on the formation energy. The states at the Fermi level that it has with the coupling are averaged over about 0.1 eV.", "The hull is built from a list of measured and predicted phases of these elements, in the same method. Most of those were relaxed by a learned potential and then loosely by DFT, which in a few left the potential's cell as it was.", "Our list of phases has no other structure of this formula, so none was compared.", "Nearly all the compounds of At from which the hull is built are copies of like elements' compounds, so a missing competing phase is likelier than usual.", "Spin–orbit coupling, left out unless a result names it, is strong in At. In our r²SCAN tests it raised four astatides' formation energies by 0.2 eV per At atom, lowered KAtF₄'s by as much, and narrowed the astatides' gaps by up to 0.9 eV.", "Astatine has no stable isotope, so this crystal is radioactive.", "With spin–orbit coupling a gap in r²SCAN+rVV10 is usually too narrow, so it needn't be nearer the real one than the gap without."], "caution": "Some of these results are doubtful; see the notes after them.", "structure": {"cell": {"a": 4.405, "c": 32.589}, "sites": [["Y", "6c", 0, 0, 0.3844], ["Sn", "3a", 0, 0, 0], ["At", "6c", 0, 0, 0.2196]], "relaxed_in": "r²SCAN+rVV10", "before_relaxation": {"source": "a guess, made by putting other elements into another crystal's structure, with its cell estimated from like compounds, by learned potentials and a fit to DFT's volumes", "space_group": "R-3m", "cell": {"a": 4.368, "c": 33.601}, "sites": [["Y", "6c", 0, 0, 0.3851], ["Sn", "3a", 0, 0, 0], ["At", "6c", 0, 0, 0.2194]]}}, "values": {"formation_energy_eV_per_atom": -1.171, "energy_above_hull_meV_per_atom": 0, "band_gap_eV": 0.2, "gap_is_direct": false, "least_direct_gap_eV": 0.72, "density_g_per_cm3": 6.52, "volume_Å3_per_atom": 36.5, "magnetic_order": "none", "formation_energy_with_spin_orbit_eV_per_atom": -1.088, "band_gap_with_spin_orbit_eV": 0.0, "states_at_fermi_level_with_spin_orbit_per_eV_per_atom": 0.09, "dimensions_of_bonding": 2, "is_polar": false, "nearest_neighbours_Å": {"Y–Sn": 3.04, "Y–At": 3.26}, "neighbours": {"Y": "3 Sn at 3.04 Å and 3 At at 3.26 Å", "Sn": "6 Y at 3.04 Å [octahedron]", "At": "3 Y at 3.26 Å"}, "lowest_mixture_of_other_formulas": [{"formula": "YAt3", "space_group": "R-3", "share_of_atoms": 0.533, "formation_energy_eV_per_atom": -1.338, "structure_is_by_analogy": true}, {"formula": "Y5Sn4", "space_group": "Pnma", "share_of_atoms": 0.36, "formation_energy_eV_per_atom": -0.921, "structure_is_from": "the Materials Project"}, {"formula": "Y5Sn3", "space_group": "P6_3/mcm", "share_of_atoms": 0.107, "formation_energy_eV_per_atom": -0.895, "structure_is_from": "the Materials Project"}], "energy_above_that_mixture_meV_per_atom": -30}, "notes_on_the_results": {"notes": ["With a gap as narrow as this crystal's, r²SCAN+rVV10 can put the wrong valley lowest, as it does in Ge.", "The strongest bonds, judged by their lengths, form layers, and the shortest contact between those is At–At at 4.28 Å.", "The formation energy is relative to hcp Y (ferromagnetic in r²SCAN+rVV10, unlike the real metal; the moments lower that metal by about 40 meV per Y atom), grey Sn and solid At₂ (a calculated form, as the solid has never been made).", "The relaxed crystal is itself among the listed phases, one built by analogy with a form of Y₂GeI₂.", "No moments survive from a start with parallel spins.", "The band gap is indirect, from Γ to the zone-boundary point k = (0.5, 0, 0.5). The least direct gap lies at the zone-boundary point k = (0.5, 0, 0.5). Here k is in the reciprocal axes of the conventional cell.", "With spin–orbit coupling it has no gap, as the valence and conduction bands overlap by at least 0.11 eV.", "In r²SCAN+rVV10, a gap as narrow as this crystal's is often half the real one, or less."]}, "run_times": {"relaxation_and_ground_state": ["The learned potential PET-MAD, first guess at the structure, which DFT may not use (5 atoms): 11 s on 4 vCPUs (Intel Xeon).", "Our DFT code, r²SCAN+rVV10 single point, 5 runs (5 atoms): from 13 s (100 k-points, light settings) to 29 s (100 k-points, spin-polarised, light settings) on 4 vCPUs, summing to 1.7 min.", "Our DFT code, r²SCAN+rVV10 relaxation, 2 runs (5 atoms, 338 k-points): 28 s (4 steps) and 1.7 min (21 steps) on 16 vCPUs (Intel Xeon).", "Our DFT code, r²SCAN+rVV10 single point with band energies, 2 runs (5 atoms, 121 k-points): 30 s (bands at 33 k-points) and 38 s (bands at 95 k-points) on 4 vCPUs (Intel Xeon).", "Our DFT code, r²SCAN+rVV10+SOC single point with band energies (5 atoms, 100 k-points, bands at 8 k-points): 89 s on 4 vCPUs (Intel Xeon).", "Our DFT code, r²SCAN+rVV10+SOC single point with density of states (5 atoms, 98 k-points, 784-point k-mesh for the density of states): 50 s on 16 vCPUs (Intel Xeon).", "Together these used 65 vCPU-minutes."]}}